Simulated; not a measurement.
{"formula": "BaCaCu2", "space_group": "Amm2", "property": "optical response and colour of a metal", "method": {"name": "r²SCAN", "program": "dft", "known_error": "In our tests on 21 metals, its reflectance near 633 nm missed the measured one by 4 percentage points in the median, but by 19 to 28 in copper, TiN and AuAl₂, and in an earlier test by 38 in VN."}, "notes": ["The spectrum is that of independent particles, without local fields or spin–orbit coupling. The free electrons' damping isn't calculated, but taken as 0.1 eV. The transitions between bands are smeared by 0.1 eV, and their lifetimes, which would smooth peaks and dips, are left out.", "A reflectance is a flat surface's at normal incidence, and the colour is that of its mirror reflection in daylight. They and ε are means over polarisations. The film is free-standing and has that mean ε, and the sunlight is AM1.5G. The sphere is far smaller than the wavelength, and a value for a range is a mean over photon energy.", "r²SCAN puts the filled d bands of Cu too high, so any transitions from them begin too low, in a true metal by some tenths of an eV.", "The lowest plasmon is taken as the first energy at which ε₁ rises through zero with an ε₂ under 2, or under 5 if that zero is sharp. The strongest peak of energy loss can lie far higher."], "values": {"unscreened_plasma_energy_of_free_electrons_eV": 3.49, "least_unscreened_plasma_energy_over_polarisations_eV": 2.68, "polarisation_of_plasmon_and_onset": "along a", "lowest_plasmon_eV": 6.68, "interband_onset_eV": null, "reflectance_percent": {"450 nm": 44, "550 nm": 59, "633 nm": 65, "650 nm": 66}, "permittivity_at_633_nm": {"ε1": -9.5, "ε2": 10}, "interband_ε2": {"0.5 eV": 55, "0.75 eV": 43, "1 eV": 24, "1.25 eV": 15, "1.5 eV": 18, "2 eV": 9.7, "3 eV": 5.7, "5 eV": 2.9}, "plasmonic_quality_−ε1/ε2_at_633_nm": 0.91, "colour_CIELAB": {"L*": 81, "a*": 0, "b*": 15, "C*": 15}, "sunlight_absorbed_by_an_opaque_piece_percent": 40, "daylight_through_a_10_nm_film_percent": 46, "width_of_hyperbolic_range_eV": 0.0, "absorption_of_a_small_sphere_in_water_um2_per_um3": {"400 to 700 nm": 34, "700 to 1350 nm": 7.4}, "mean_interband_ε2_from_800_to_2500_nm": 30}, "structure": {"cell": {"a": 4.326, "b": 4.34, "c": 12.164}, "sites": [["Ba", "2a", 0, 0, 0], ["Ca", "2b", 0.5, 0, 0.2724], ["Cu", "2a", 0, 0, 0.7074], ["Cu", "2b", 0.5, 0, 0.6106]], "relaxed_in": "r²SCAN", "starting_structure": "a calculated one from the Alexandria database"}, "ground_state": {"method": "r²SCAN", "program": "dft", "energy_above_hull_meV_per_atom": 65, "magnetic_order": "none"}, "notes_on_the_results": {"notes": ["The free electrons' plasma energy is 3.49 eV (4.2 along a, 3.5 along b and 2.7 along c). The plasmon is given for light polarised along a, where the crystal conducts best. That polarisation's ε₁ first rises through zero at 1.38 eV, but with an ε₂ of 19 that is too damped to count as a plasmon. The lowest zero that is sharp, or has little loss, is the plasmon at 6.68 eV. By axis, the lowest plasmons are: 6.68 eV (a zero at 1.38 eV is too damped) along a, none under 8 eV (a zero at 2.95 eV is too damped) along b and none under 8 eV (a zero at 0.46 eV is too damped) along c.", "Up to 8 eV, the mean ε₂ of the transitions between bands has a local peak of 20 at 1.6 eV. For light polarised along a, the ε₂ of the transitions between bands is already over 1 at 0.3 eV, the lowest energy that is looked at, so no onset is given. A clear window, in which it stays under 1 just above the plasmon, is looked for only where the plasmon lies under 5 eV.", "At 633 nm, by axis, ε is −14 + 11i along a, −5.7 + 9.3i along b and −8.4 + 11i along c. Depending on the polarisation, it reflects 75% along a, 57% along b and 63% along c, a contrast of 18 points.", "The absorption of a small sphere of it in water has no strong, clear peak between 0.5 and 5 eV, but rises to 141 μm² per μm³ by 5 eV. The sphere's plasmon needs ε₁ near −3.5 and a small ε₂.", "From 2.78 eV to 3.37 eV, ε₁ is negative for one polarisation and positive for another, and that is the widest of several such stretches. But to count as hyperbolic it has to be larger in size than ε₂ in both, and no such range is 0.05 eV wide. Within that stretch it comes nearest at 3.12 eV, where ε is −3.3 + 4.4i along a, 0.97 + 5.5i along b and −1.0 + 8.7i along c."]}, "run_times": {"this_property": ["r²SCAN single point with independent-particle optics (4 atoms, 540 k-points, 270-point k-mesh for the optics, 72 bands, k·p interpolation between the k-points): 45 s on 4 vCPUs (AMD EPYC)."]}}